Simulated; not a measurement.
{"formula": "SrTaO2N", "space_group": "Ama2", "property": "effective masses", "method": {"name": "r²SCAN without spin–orbit coupling or phonons, as the bare bands' conductivity masses, averaged over each edge's carriers at 300 K", "program": "The DFT code and BoltzTraP2 26.3.1", "known_error": "In our tests against HSE06 with spin–orbit coupling, r²SCAN's mean masses were 8% off for the electrons of 12 semiconductors and 13% off for the holes of nine, which were mostly too light."}, "notes": ["A carrier's mass is the harmonic mean over directions.", "The distance to the next band is the least at one k-point, among the states within 0.1 eV of the edge.", "Spin–orbit coupling on its heavy atoms can change the masses markedly.", "Coordinates of k are in the reciprocal axes of the conventional cell.", "The remaining notes are on the crystal's structure and ground state.", "The gap in r²SCAN is typically 20 to 30% too narrow, by our tests.", "With spin–orbit coupling a gap in r²SCAN is usually too narrow, so it needn't be nearer the real one than the gap without."], "caution": "Some of these results are doubtful; see the notes after them.", "values": {"electron_mass_mₑ": 0.52, "electron_masses_by_direction_mₑ": {"along c": 0.39, "along b": 0.41, "along a": 1.3}, "electron_density_of_states_mass_mₑ": 1.4, "effective_density_of_conduction_states_at_300_K_per_cm3": 4.4e+19, "conduction_bottom_at": "near k = (0.17, 0, 0)", "distance_to_the_next_conduction_band_eV": 0.0, "hole_mass_mₑ": 1.2, "hole_masses_by_direction_mₑ": {"along a": 0.67, "along b": 0.98, "along c": 35}, "hole_density_of_states_mass_mₑ": 3.1, "effective_density_of_valence_states_at_300_K_per_cm3": 1.4e+20, "valence_top_at": "zone-boundary point k = (0, 1, 0)", "distance_to_the_next_valence_band_eV": 0.67}, "structure": {"cell": {"a": 8.034, "b": 8.161, "c": 7.971}, "sites": [["Sr", "4b", 0.25, 0.003, 0], ["Sr", "4b", 0.25, 0.0018, 0.4897], ["Ta", "8c", 0.008, 0.2586, 0.2425], ["O", "4a", 0, 0, 0.2274], ["O", "4b", 0.25, 0.2583, 0.6982], ["O", "8c", 0.0374, 0.2577, 0.9869], ["N", "4a", 0, 0, 0.7431], ["N", "4b", 0.25, 0.2444, 0.2718]], "relaxed_in": "r²SCAN", "starting_structure": "a calculated one from the Alexandria database"}, "ground_state": {"method": "r²SCAN", "program": "dft", "energy_above_hull_meV_per_atom": 0, "magnetic_order": "none"}, "notes_on_the_results": {"notes": ["With spin–orbit coupling the conduction bottom is at Γ, so the electrons' masses may differ from these."]}, "run_times": {"this_property": ["r²SCAN single point with band energies, 6 runs (20 atoms, 32 k-points): from 22 s (bands at 42 k-points) to 58 s (bands at 241 k-points) on 16 vCPUs, summing to 4.0 min.", "r²SCAN single point with band energies (20 atoms, 32 k-points, bands at 1 k-point): 18 s on 4 vCPUs (Intel Xeon).", "BoltzTraP2, band interpolation and Boltzmann transport (20 atoms, 5 bands, 763 irreducible k-points): 15 s on 4 vCPUs (AMD EPYC).", "Together these used 67 vCPU-minutes."]}}